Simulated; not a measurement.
{"formula": "V2O5", "space_group": "Cc", "property": "point defect", "of": {"defect": "Cl on O's site", "site": ["O", "4a", 0.5167, 0.1575, 0.0203]}, "method": {"name": "r²SCAN supercell at one k-point, searched from several starting structures in PBEsol, relaxed in VASP, given its energies by single points in our DFT code, corrected for its size, and set against HSE06's band edges", "program": "VASP 6.6.1 for the supercells' structures, with our DFT code for their energies, our DFT code for the band edges and the permittivity, and pydefect 0.10.1 for the correction", "known_error": "Twenty donors' levels were 0.15 eV from measured ones on average, but the seven deeper than 0.1 eV were 0.4 off and the worst 1.4; formation energies were 0.5 eV off for Schottky and Frenkel pairs, nearly all in halides, and a like calculation of neutral oxygen vacancies was 0.8 eV off. All those tests but the oxygen vacancies' had VASP's energies for the supercells, and not our DFT code's. The cells weren't relaxed again in our DFT code, which would usually change the energies only slightly. A capture's relaxation and emission peak are more sensitive to that."}, "notes": ["Charges from +1 to −1 were calculated, in a supercell of 70 atoms whose images lie 10.5 Å apart. There, at one mean-value k-point, away from Γ, VASP relaxed eleven defect structures with PBEsol, and then, with r²SCAN, the best at each charge that the defect held. A relaxation stops, often at its first step in the second functional, once it is predicted to gain under 4 meV more in the first or 8 meV in the second, and that gain is counted. One that runs out of steps may have up to 50 meV left. The size correction (after Kumagai and Oba) uses a static permittivity of 16 to 34 by axis. Of three sites it is on the one that is lowest at a charge of +1, by 0.29 and 0.31 eV in PBEsol. Its other charges were started only there, and on another site its levels may differ. Of the five sites that O has, only three were calculated.", "Only the nearest neighbours are listed, so longer bonds may be left out. In such a compound of V, HSE06's gap may be too wide as well as too narrow, and the levels' depths err with it. The edges' error also passes into the formation energies of charged states, and of those with a shallow or localised carrier.", "The remaining notes are on the crystal's structure and ground state.", "The gap in r²SCAN is typically 20 to 30% too narrow, by our tests."], "caution": "Some of these results are doubtful; see the notes after them.", "values": {"host_band_gap_eV": 2.98, "stable_charges": [1, 0], "further_charges_may_be_stable": true, "transition_levels": [{"charges": "+1/0", "above_valence_band_eV": 2.14, "below_conduction_band_eV": 0.84}], "formation_energy_with_fermi_level_at_valence_band_top_eV": {"+1": -1.02, "0": 1.12}, "formation_energy_with_fermi_level_in_mid_gap_eV": 0.47, "growth_for_these_energies": {"favours_the_defect": "most", "chemical_potentials_from_elements_at_0_K_eV": {"Cl": -1.2, "O": -1.24}, "in_equilibrium_with": ["Cl₂ gas at 1000 K and 1 bar", "solid V₆O₁₃ from the Materials Project"]}, "unpaired_electrons": {"+1": 0, "0": 1}, "capture_of_a_carrier": {"charge_before": 0, "captures": "hole", "zero_phonon_line_eV": 2.14, "relaxation_energy_eV": 0.54, "mean_phonon_energy_meV": 95, "huang_rhys_factor": null, "classical_barrier_to_nonradiative_capture_eV": null, "emission_peak_if_radiative_eV": 1.6, "emission_width_at_300_K_eV": 0.55}}, "structure": {"cell": {"a": 7.603, "b": 7.31, "c": 7.568, "beta": 116.41}, "sites": [["V", "4a", 0, 0.1266, 0], ["V", "4a", 0.2024, 0.2708, 0.7061], ["O", "4a", 0.1191, 0.2632, 0.9038], ["O", "4a", 0.1623, -0.0197, 0.1732], ["O", "4a", 0.3306, 0.5039, 0.3222], ["O", "4a", 0.3906, 0.245, 0.6119], ["O", "4a", 0.5167, 0.1575, 0.0203]], "relaxed_in": "r²SCAN", "starting_structure": "a calculated one from the Open Quantum Materials Database"}, "ground_state": {"method": "r²SCAN", "program": "our DFT code", "energy_above_hull_meV_per_atom": 15, "magnetic_order": "none"}, "notes_on_the_results": {"notes": ["Aligned by the mean electrostatic potential, HSE06's valence-band top lies 0.62 eV below r²SCAN's, and its conduction-band bottom 0.49 eV above r²SCAN's, whose gap is 1.86 eV with the supercell's settings. Unless it is said below, a deep level stays put while those edges move, so its depth changes by that edge's shift.", "The formation energies and levels are from single points in our DFT code with r²SCAN, at the same k-point, on the structures that VASP relaxed: the perfect cell's and the defect's at charges of +1 and 0. The elements' energies are our DFT code's too, as the chemical potentials are. The structures, the spins, the orbitals that decide which states count and the relaxation that follows a capture are VASP's. So are r²SCAN's own gap and band edges above, and the energy by which the perfect crystal traps a carrier, which therefore compares only roughly with the energies here.", "At a charge of +1, it has 1 V at 2.17 Å, where O had 1 V at 1.57 Å, and lies 0.3 Å off the site. At a charge of 0, with one unpaired electron and 67% of the atoms' spin on one V, it has 1 V at 2.24 Å, where O had 1 V at 1.57 Å, and lies 0.3 Å off the site.", "At a charge of 0 the defect can capture a hole from the valence-band top, which frees 2.14 eV. The atoms then move, by 0.9 amu^½ Å in mass-weighted distance, and give 0.54 eV to phonons, so the emission peaks at 1.60 eV. Of that relaxation, 0.24 eV is the correction for the cell's size, mostly for the ions' polarisation beyond it. The motion and its forces are only those within the cell. By the forces that set off that motion, the phonons' mean energy is 95 meV. That makes the band 0.53 eV wide at half its height in the cold, and 0.55 eV at 300 K. The classical barrier to capture and the Huang–Rhys factor are too sensitive to the small forces that were left on the initial structure to be given. Any error in HSE06's gap passes into these energies. Stiff modes rule the phonons' mean energy, so a Huang–Rhys factor made from it would be a lower bound. The hole is taken from its band's edge, though by this method it first traps itself in this crystal, by 0.35 eV, which would lower the zero-phonon line by as much. In our tests in GaN, this method's emission peaks were 0.15 to 0.9 eV too low.", "At a charge of −1 the extra electrons spread widely from each of the search's usual starting structures that settled in PBEsol, whose conduction band lies too low. So three distorted starting structures were relaxed again at a k-point where that band lies 0.25 eV higher. None gave a settled structure with those electrons localised in the gap. A DX centre isn't ruled out.", "Cl₂ and O₂ are taken as no richer than at 1000 K and 1 bar, and all else is at 0 K. With the Fermi level less than 1.02 eV above the valence-band top its energy is below zero, so it would form until it had pushed the Fermi level back. The supercell's shape and volume were held, and the strain around this Cl reaches its images, so the formation energies may be too high or too low.", "The remaining notes are on the crystal's structure and ground state.", "The crystal lies 15 meV per atom above another structure of this formula, one from our own calculations in space group P4/n."]}, "run_times": {"this_property": ["Our DFT code, r²SCAN single point (14 atoms, 63 k-points): 11 s on 4 vCPUs (AMD EPYC).", "Our DFT code, HSE06 single point with band energies (14 atoms, 63 k-points, bands at 2 k-points): 73 s on 16 vCPUs (AMD EPYC).", "Our DFT code, r²SCAN single point with band energies (14 atoms, 96 k-points, bands at 4 k-points): 15 s on 4 vCPUs (AMD EPYC).", "Our DFT code, r²SCAN DFPT Γ-point phonons, permittivity and Born charges with their ground state (14 atoms, 100 k-points, further k-points of its own for the field's response): 50 s on 16 vCPUs (AMD EPYC).", "pydefect, finite-size charge corrections, 12 runs: 2 to 3 s each on 4 vCPUs (AMD EPYC), summing to 31 s.", "Our DFT code, r²SCAN single point, 3 runs (70 atoms, 1 k-point): from 26 s (charged cell) to 64 s (spin-polarised) on 4 vCPUs (Intel Xeon), summing to 1.9 min.", "Its runs, timed or not, include those on the perfect crystal, and any on an element, but not those behind its hull of competing phases."]}}